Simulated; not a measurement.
{"formula": "Sr3Cu2Ag4", "space_group": "C2/m", "property": "orbital make-up of the electronic states", "method": {"name": "r²SCAN, with Löwdin's projections of the states", "program": "our DFT code", "known_error": "In our tests on 61 crystals, our DFT code and VASP agreed within 0.05 eV on a centre and 1 point on a share nine times in ten, but another choice of orbitals often changes a share by 10 to 60% of itself, and typically moves a centre by 0.1 eV, or by 0.3 for an early metal's d and 0.7 for a metal's p."}, "notes": ["Our DFT code projects the states on free atoms' orbitals, made orthogonal by Löwdin's method, and our own script averages over energy, so counts and shares are approximate.", "A shell's centre is the mean energy of the middle 80% of its filled states, over all its element's atoms, and its marks are the means around their 10% and 90% points. Its count includes its share of the bonds, so a formally empty shell has one too.", "Energies are from the Fermi level, and states are counted down to −12 eV. A shell may have gaps between its marks, so its centre is a mean and needn't be a level. Weight in a distant band can pull a mark far out, and the centre too.", "Densities of states are of both spins, and are converged to about 5%, except beside narrow peaks and in dips. Those at the Fermi level are averaged over about 0.1 eV, so beside a steep edge they take in its tail.", "The empty d shell of Sr is projected on for the shares, and not for the counts.", "The d shell of Sr is wide enough to take in part of the neighbours' states, so its weight at the Fermi level can be too high."], "caution": "Some of these results are doubtful; see the notes after them.", "structure": {"cell": {"a": 11.509, "b": 4.565, "c": 8.985, "beta": 106.36}, "sites": [["Sr", "2a", 0, 0, 0], ["Sr", "4i", 0.3321, 0, 0.3371], ["Cu", "4i", 0.3921, 0, 0.7212], ["Ag", "4i", 0.0558, 0, 0.3811], ["Ag", "4i", 0.2816, 0, 0.9345]], "relaxed_in": "r²SCAN", "starting_structure": "a calculated one from the Alexandria database"}, "values": {"filled_shells": {"Cu 3d": {"electrons_per_atom": 9.9, "centre_eV": -2.61, "lower_mark_eV": -3.3, "upper_mark_eV": -2.3}, "Ag 4d": {"electrons_per_atom": 9.9, "centre_eV": -5.11, "lower_mark_eV": -5.7, "upper_mark_eV": -4.3}}, "states_at_the_fermi_level_per_eV_per_atom": 0.35, "mean_states_per_eV_per_atom_in_ranges_from_the_fermi_level": {"−1.5 to 0 eV": 0.3, "−0.3 to 0 eV": 0.32, "0 to 0.3 eV": 0.42, "0 to 1.5 eV": 0.61}, "shares_at_the_fermi_level_percent": {"Sr 4d": 39, "Ag 4d": 3, "Cu 3d": 3, "the rest": 54}, "states_at_the_fermi_level_per_eV_per_atom_of_its_element": {"Sr 4d": 0.42, "Cu 3d": 0.051, "Ag 4d": 0.027}}, "ground_state": {"method": "r²SCAN", "program": "our DFT code", "energy_above_hull_meV_per_atom": 46, "magnetic_order": "none"}, "notes_on_the_results": {"notes": ["Within 1.5 eV of the Fermi level the density of states, per eV and atom and averaged over about 0.1 eV, is highest (0.73) at +1.15 eV. Within 1.5 eV of the Fermi level it is lowest (0.27) at −0.35 eV.", "The rest of the states lies in shells that aren't named, such as most elements' outer s, or in no orbital, as between the atoms. At the Fermi level it is so large that the named shells are a poor description. Most metals' empty p shells aren't projected on, so their neighbours' counts and shares take in part of that weight."]}, "run_times": {"this_property": ["Our DFT code, r²SCAN single point with density of states, 2 runs (9 atoms, 324 k-points, 2,048-point k-mesh for the density of states): 52 to 61 s each on 16 vCPUs (AMD EPYC).", "Of these, the runs added for the analysis of the shells (methods run: r²SCAN) used 16 vCPU-minutes.", "Of these, the runs added for the analysis of the Fermi level (methods run: r²SCAN) used 14 vCPU-minutes.", "A calculation may also rest on runs that weren't added for it."]}}